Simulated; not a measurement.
{"formula": "EuAmZrTiO6", "space_group": "F-43m", "property": "magnetic ground state among collinear orders", "method": {"name": "r²SCAN+U (U = 1.4 eV on Ti)", "program": "dft", "known_error": "On oxides and halides with a U in our tests, it told rightly whether a magnet has a net moment or is an antiferromagnet in 158 of 184, missed measured ordered moments by 0.3 μB on average, and gave an order to 10 of 11 that really have none."}, "notes": ["The moments are spins alone, and a site's is that within a sphere whose radius is about 0.4 of its atom's shortest bond.", "The values with spin–orbit coupling rest on a further run, with no atom moved and the spins started along c. All the others leave it out.", "The polarisation is averaged over about 0.1 eV.", "Nearly all the compounds of Am from which the hull is built are copies of like elements' compounds, so a missing competing phase is likelier than usual.", "r²SCAN can make the volume of a compound of divalent Eu 5% too small.", "A partly filled 5f shell has several states in r²SCAN, and a calculation can end in one that is up to 0.1 eV per atom above the lowest, with another gap and another ranking of the magnetic orders. In our tests against measurement, r²SCAN bound trivalent americium too weakly, by about 0.8 eV for each Am atom, and tetravalent by 0.4. So it can make americium divalent where it really isn't.", "The moments on americium are the spins alone, without the orbital moment. In trivalent americium, the usual kind, the orbital moment cancels the spin, so americium may really have no moment."], "caution": "Some of these results are doubtful; see the notes after them.", "values": {"magnetic_order": "ferromagnetic", "kind_of_order_is_decided_in_this_method": true, "net_moment_μB_per_formula_unit": 14.0, "magnetisation_T": 1.25, "site_moments_μB": {"Eu": 6.81, "Am": 6.45, "Zr": 0.03, "Ti": 0.15}, "spin_polarisation_at_fermi_level_percent": 100, "whole_band_gap_of_the_insulating_spin_eV": 3.52, "with_spin_orbit": {"sizes_of_spin_moments_μB": {"Eu": 6.77, "Am": 6.24, "Ti": 0.18}, "net_spin_moment_μB_per_formula_unit": 13.83}, "without_it_on_the_same_k_points": {"sizes_of_spin_moments_μB": {"Eu": 6.81, "Am": 6.45, "Ti": 0.15}, "net_spin_moment_μB_per_formula_unit": 14.0}, "list_of_orders": [{"order": "parallel spins", "energy_meV_per_magnetic_atom": -4.4}, {"order": "Am opposed to Eu (spins opposed in none of the Am–Am pairs at 5.69 Å and all of the Am–Eu pairs at 4.02 Å)", "energy_meV_per_magnetic_atom": 0}, {"order": "spins opposed in half of the Am–Am pairs at 5.69 Å and half of the Am–Eu pairs at 4.02 Å", "energy_meV_per_magnetic_atom": 6.2}, {"order": "Am opposed to Eu (spins opposed in none of the Am–Am pairs at 5.69 Å and all of the Am–Eu pairs at 4.02 Å) (1.3 μB on Eu)", "energy_meV_per_magnetic_atom": 3770}]}, "structure": {"cell": {"a": 8.047}, "sites": [["Eu", "4a", 0, 0, 0], ["Am", "4b", 0.5, 0.5, 0.5], ["Zr", "4c", 0.25, 0.25, 0.25], ["Ti", "4d", 0.75, 0.75, 0.75], ["O", "24g", 0.507, 0.25, 0.25]], "relaxed_in": "r²SCAN+U (U = 1.4 eV on Ti)", "starting_structure": "a guess, made by putting other elements into another crystal's structure, with its cell estimated from like compounds, by learned potentials and a fit to DFT's volumes"}, "ground_state": {"method": "r²SCAN+U", "program": "dft", "energy_above_hull_meV_per_atom": 62}, "notes_on_the_results": {"notes": ["By their coarse meshes of k-points, the list's energies can be several meV off.", "The pairs of Am spins that O bridges at over 140° are Am–O–Am at 5.69 Å (178°).", "This is the lowest state found from 12 collinear starts. The list's distances and energies, per Eu or Am atom, are from rougher runs with fewer k-points, on the structure relaxed from parallel spins. With the full k-points, and relaxed only where that promised a gain, the best other state lies 4.3 meV per Eu or Am atom higher. The list leaves out further states, from +8.7 up.", "The electrons with a U may settle in several states, and this is the lowest that a search found in this cell.", "It is a half-metal, with its gap in the minority spin. r²SCAN puts europium's filled 4f states too high, which often closes a gap, and then makes its magnetic order and spin polarisation unreliable. In that functional the crystal's electrons nearly fill whole bands, so the real one may well be a semiconductor. r²SCAN puts the filled 5f levels of americium too high and the empty ones too low, which can close a gap, and then makes its magnetic order and spin polarisation unreliable.", "Spin–orbit coupling takes the ground state's density of states at the Fermi level from 0.12 to 0.19 per eV per atom."]}}